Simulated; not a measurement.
{"material": "I4/mmm MoSi₂(001) on Pnma NiSi(001)", "family": "joints between two conductors", "design": {"substrate": "NiSi", "film": "MoSi2", "fit": 1}, "method": "One abrupt interface between two stoichiometric slabs in vacuum, at 0 K, with the film strained to the substrate. Indices are on the axes of each space group's standard setting. Each crystal was relaxed beforehand in r²SCAN+rVV10 in VASP. The learned potential PET-MAD ranked its faces and endings, and with D3 chose the arrangement, and but for magnetic metals and some other magnets set the film's thinning and inner displacements and each slab's far face, which DFT holds as they are. r²SCAN+rVV10 in our DFT code (PAW, 480 eV, dipole correction) relaxed up to 6 Å on each side of the interface, and the same atoms of each slab alone, for up to three pairs of endings. The values are those of the pair with the highest work of separation less the cost of its two cuts, which is the potential's less what the bare slabs gain in DFT.", "check_against_measurements": {"summary": "The works were compared with published values for 30 pairs. The 6 pairs of solid elements, whose values rest on estimated surface energies, were 0.27 J/m² off (root mean square), but the 24 of a metal on a carbide, nitride or boride, mostly measured as liquid drops and then raised by 28% (the median by which the solid metals' calculated surface energies exceed their liquids' measured surface tensions), were 1.3 J/m² too high on average, and their differences hardly beat predicting none (1.15 against 1.26 J/m²). The work functions of 41 faces, nearly all of elements, were 0.31 eV off, and 0.11 eV too low on average. Works between other compounds, and the distance, are unchecked. About a fifth of the library was added after this comparison: most of its magnets, ordered alloys and semimetals, every crystal of over 24 atoms, and those with Pr, Nd or a noble gas.", "properties": {"work of separation": {"bar": "missed, with an error in a change of 1.18 J/m², against a bar of 0.45 and 1.44 for predicting no change", "least_change_taken_as_resolved": "1.45 J/m²"}, "contact potential": {"bar": "missed, with an error in a change of 0.41 eV, against a bar of 0.30 and 0.82 for predicting no change", "least_change_taken_as_resolved": "0.45 eV"}}}, "warnings": ["Nothing tests how far the two crystals would react in time, or whether this interface could be grown. Other faces, endings or oxygen contents can give very different values."], "substrate": {"formula": "NiSi", "space_group": "Pnma", "lattice_lengths_A": [5.109, 3.329, 5.567], "face": "(001)", "cells_in_the_ending": 1, "outer_planes_before_relaxing": "Si, Ni at 0.6 Å, Ni at 1.3 Å, Si at 1.9 Å", "on_the_relaxed_bare_face": "each element's outermost atom lies at a depth of 0.0 Å for Si and 0.6 Å for Ni", "bare_work_function_eV": 4.58}, "film": {"formula": "MoSi2", "space_group": "I4/mmm", "lattice_lengths_A": [3.198, 3.198, 7.817], "face": "(001)", "cells_in_the_ending": 1, "outer_planes_before_relaxing": "Si, Mo at 1.3 Å, Si at 2.6 Å", "on_the_relaxed_bare_face": "each element's outermost atom lies at a depth of 0.0 Å for Si and 1.2 Å for Mo", "note": "The lattice lengths are the unstrained crystal's, and the bare levels the strained film's.", "bare_work_function_eV": 4.6}, "fit": "10 cells of MoSi₂(001) on 6 of NiSi(001), with [3-10] along [010], in 102.0 Å² and 210 atoms; the film is strained by +1.0% and −1.3% in the plane and +0.3% along its normal", "values": {"work_of_separation_J_per_m2": 3.08, "shortest_distance_across_A": 2.27, "contact_potential_eV": 0.02}, "standard_errors": {}, "definitions": {"work_of_separation_J_per_m2": "The energy to part the interface into two relaxed slabs, with the film still strained.", "shortest_distance_across_A": "The shortest distance between an atom of the substrate and one of the film.", "contact_potential_eV": "The film's work function less the substrate's, on the bare faces that join."}, "search": ["the learned potential PET-MAD, with D3's dispersion, relaxed 32 placings, and has a work of separation of 3.02 J/m² for this one", "NiSi ends, before relaxing and in one cell of its face, in Si, Ni at 0.6 Å, Ni at 1.3 Å, Si at 1.9 Å", "MoSi₂ ends, before relaxing and in one cell of its face, in Si, Mo at 1.3 Å, Si at 2.6 Å"], "other_endings": [], "bonding": "shortest distance across 2.27 Å (Si–Ni, the film's atom first); contacts within 1.17 times their covalent radii and 0.7 Å of both atoms' shortest: Si–Ni 12.7 per nm² at 2.27–2.58 Å, Si–Si 9.8 per nm² at 2.28–2.50 Å, Mo–Si 5.9 per nm² at 2.52–2.85 Å", "structure": {"cell_A": [[9.986, 0.0, 0.0], [0.0, 10.218, 0.0], [0.0, 0.0, 38.4]], "symbols": "Si Ni Ni Si Si Ni Ni Si Si Ni Ni Si Si Ni Ni Si Si Ni Ni Si Si Ni Ni Si Si Ni Ni Si Si Ni Ni Si Si Ni Ni Si Si Ni Ni Si Si Ni Ni Si Si Ni Ni Si Si Ni Ni Si Si Ni Ni Si Si Ni Ni Si Si Ni Ni Si Si Ni Ni Si Si Ni Ni Si Si Ni Ni Si Si Ni Ni Si Si Ni Ni Si Si Ni Ni Si Si Ni Ni Si Si Ni Ni Si Si Ni Ni Si Si Ni Ni Si Si Ni Ni Si Si Ni Ni Si Si Ni Ni Si Si Ni Ni Si Si Mo Si Si Mo Si Si Mo Si Si Mo Si Si Mo Si Si Mo Si Si Mo Si Si Mo Si Si Mo Si Si Mo Si Si Mo Si Si Mo Si Si Mo Si Si Mo Si Si Mo Si Si Mo Si Si Mo Si Si Mo Si Si Mo Si Si Mo Si Si Mo Si Si Mo Si Si Mo Si Si Mo Si Si Mo Si Si Mo Si Si Mo Si Si Mo Si Si Mo Si Si Mo Si", "substrate_atoms": 120, "positions_from_the_learned_potential_A": [[2.5, 0.94, 7.09], [0.83, 2.42, 7.51], [0.83, 5.02, 8.17], [2.5, 3.46, 8.65], [0.83, 1.61, 9.66], [2.5, 0.02, 10.22], [2.5, 2.6, 10.88], [0.83, 4.19, 11.48], [2.5, 0.91, 12.39], [0.83, 2.51, 12.98], [0.83, 5.07, 13.66], [2.5, 3.47, 14.25], [0.87, 1.61, 15.16], [2.61, 0.04, 15.8], [2.51, 2.59, 16.44], [0.85, 4.17, 16.9], [2.54, 0.92, 17.98], [1.07, 2.61, 18.65], [0.7, 5.19, 18.9], [2.4, 4.13, 19.79], [2.5, 6.04, 7.09], [0.83, 7.53, 7.51], [0.83, 10.13, 8.17], [2.5, 8.57, 8.65], [0.83, 6.72, 9.66], [2.5, 5.13, 10.22], [2.5, 7.71, 10.88], [0.83, 9.3, 11.48], [2.5, 6.02, 12.39], [0.83, 7.62, 12.98], [0.83, 10.18, 13.66], [2.5, 8.58, 14.25], [0.85, 6.75, 15.25], [2.6, 5.14, 15.77], [2.65, 7.69, 16.4], [0.91, 9.33, 16.95], [2.68, 5.97, 17.99], [0.81, 7.37, 17.93], [1.01, 10.14, 19.27], [1.85, 7.78, 19.8], [5.83, 0.94, 7.09], [4.16, 2.42, 7.51], [4.16, 5.02, 8.17], [5.82, 3.46, 8.65], [4.16, 1.61, 9.66], [5.82, 0.02, 10.22], [5.82, 2.6, 10.88], [4.16, 4.19, 11.48], [5.82, 0.91, 12.39], [4.16, 2.51, 12.98], [4.16, 5.07, 13.66], [5.82, 3.47, 14.25], [4.16, 1.66, 15.14], [5.71, 0.05, 15.85], [5.8, 2.54, 16.46], [4.18, 4.11, 17.11], [5.74, 0.98, 18.16], [4.0, 2.57, 18.77], [4.54, 4.98, 19.43], [6.07, 3.05, 19.75], [5.83, 6.04, 7.09], [4.16, 7.53, 7.51], [4.16, 10.13, 8.17], [5.82, 8.57, 8.65], [4.16, 6.72, 9.66], [5.82, 5.13, 10.22], [5.82, 7.71, 10.88], [4.16, 9.3, 11.48], [5.82, 6.02, 12.39], [4.16, 7.62, 12.98], [4.16, 10.18, 13.66], [5.82, 8.58, 14.25], [4.19, 6.75, 15.1], [5.76, 5.12, 15.73], [5.74, 7.75, 16.43], [4.15, 9.27, 17.26], [5.72, 6.01, 17.83], [4.11, 7.56, 18.83], [4.02, 10.14, 19.48], [5.87, 8.78, 20.07], [9.15, 0.94, 7.09], [7.49, 2.42, 7.51], [7.49, 5.02, 8.17], [9.15, 3.46, 8.65], [7.49, 1.61, 9.66], [9.15, 0.02, 10.22], [9.15, 2.6, 10.88], [7.49, 4.19, 11.48], [9.15, 0.91, 12.39], [7.49, 2.51, 12.98], [7.49, 5.07, 13.66], [9.15, 3.47, 14.25], [7.48, 1.61, 15.2], [9.15, 0.04, 15.77], [9.22, 2.55, 16.42], [7.49, 4.06, 16.91], [9.35, 0.87, 17.99], [7.74, 2.37, 18.49], [7.24, 4.88, 19.05], [9.25, 3.66, 19.72], [9.15, 6.04, 7.09], [7.49, 7.53, 7.51], [7.49, 10.13, 8.17], [9.15, 8.57, 8.65], [7.49, 6.72, 9.66], [9.15, 5.13, 10.22], [9.15, 7.71, 10.88], [7.49, 9.3, 11.48], [9.15, 6.02, 12.39], [7.49, 7.62, 12.98], [7.49, 10.18, 13.66], [9.15, 8.58, 14.25], [7.4, 6.74, 15.15], [9.11, 5.16, 15.72], [8.98, 7.74, 16.4], [7.4, 9.38, 17.04], [8.86, 6.02, 17.92], [7.18, 7.62, 18.5], [7.55, 10.17, 19.26], [9.22, 8.55, 18.92], [9.36, 8.59, 31.31], [0.38, 0.42, 30.07], [9.36, 8.59, 28.81], [8.36, 6.55, 27.51], [9.36, 8.6, 26.23], [0.37, 0.42, 24.94], [9.36, 8.6, 23.67], [0.35, 0.4, 22.37], [9.33, 8.51, 21.2], [0.38, 5.53, 31.31], [1.37, 7.57, 30.07], [0.38, 5.53, 28.81], [9.36, 3.49, 27.51], [0.38, 5.53, 26.23], [1.39, 7.57, 24.95], [0.41, 5.51, 23.66], [1.43, 7.56, 22.34], [0.37, 5.56, 21.11], [1.38, 2.46, 31.31], [2.37, 4.51, 30.07], [1.37, 2.46, 28.81], [0.37, 0.42, 27.51], [1.37, 2.46, 26.23], [2.37, 4.51, 24.95], [1.36, 2.46, 23.64], [2.36, 4.48, 22.38], [1.26, 2.3, 21.0], [6.37, 7.57, 31.31], [7.37, 9.62, 30.07], [6.37, 7.57, 28.81], [5.37, 5.53, 27.51], [6.37, 7.57, 26.23], [7.36, 9.61, 24.94], [6.37, 7.59, 23.54], [7.36, 9.66, 22.32], [6.94, 6.7, 20.59], [7.37, 4.51, 31.31], [8.36, 6.55, 30.07], [7.37, 4.51, 28.81], [6.37, 2.46, 27.51], [7.37, 4.51, 26.23], [8.36, 6.56, 24.97], [7.38, 4.51, 23.72], [8.42, 6.53, 22.5], [7.46, 4.51, 21.26], [8.37, 1.44, 31.31], [9.36, 3.48, 30.07], [8.36, 1.44, 28.81], [7.36, 9.62, 27.51], [8.36, 1.44, 26.23], [9.37, 3.47, 24.96], [8.34, 1.42, 23.62], [9.36, 3.44, 22.37], [8.27, 1.48, 20.96], [3.37, 6.55, 31.31], [4.37, 8.59, 30.07], [3.37, 6.55, 28.81], [2.37, 4.51, 27.51], [3.37, 6.55, 26.23], [4.38, 8.59, 24.93], [3.39, 6.56, 23.61], [4.37, 8.66, 22.34], [3.58, 6.56, 21.03], [4.37, 3.48, 31.31], [5.37, 5.53, 30.07], [4.37, 3.48, 28.81], [3.37, 1.44, 27.51], [4.37, 3.49, 26.23], [5.37, 5.56, 24.95], [4.35, 3.5, 23.69], [5.38, 5.51, 22.38], [4.27, 3.44, 21.2], [5.37, 0.42, 31.31], [6.37, 2.46, 30.07], [5.37, 0.42, 28.81], [4.37, 8.59, 27.51], [5.37, 0.42, 26.23], [6.37, 2.46, 24.96], [5.37, 0.43, 23.67], [6.34, 2.51, 22.37], [5.37, 0.61, 21.18], [2.37, 9.61, 31.31], [3.37, 1.44, 30.07], [2.37, 9.62, 28.81], [1.37, 7.57, 27.51], [2.37, 9.62, 26.23], [3.35, 1.44, 24.95], [2.37, 9.6, 23.65], [3.34, 1.44, 22.42], [2.3, 9.73, 21.13]], "relaxed_positions_A": [[2.5, 0.94, 7.09], [0.83, 2.42, 7.51], [0.83, 5.02, 8.17], [2.5, 3.46, 8.65], [0.83, 1.61, 9.66], [2.5, 0.02, 10.22], [2.5, 2.6, 10.88], [0.83, 4.19, 11.48], [2.5, 0.91, 12.39], [0.83, 2.51, 12.98], [0.83, 5.07, 13.66], [2.5, 3.47, 14.25], [0.86, 1.61, 15.18], [2.59, 0.05, 15.81], [2.5, 2.6, 16.46], [0.82, 4.18, 16.93], [2.56, 0.93, 18.01], [1.05, 2.61, 18.66], [0.68, 5.18, 18.93], [2.37, 4.14, 19.86], [2.5, 6.04, 7.09], [0.83, 7.53, 7.51], [0.83, 10.13, 8.17], [2.5, 8.57, 8.65], [0.83, 6.72, 9.66], [2.5, 5.13, 10.22], [2.5, 7.71, 10.88], [0.83, 9.3, 11.48], [2.5, 6.02, 12.39], [0.83, 7.62, 12.98], [0.83, 10.18, 13.66], [2.5, 8.58, 14.25], [0.85, 6.75, 15.26], [2.58, 5.12, 15.81], [2.62, 7.69, 16.41], [0.89, 9.36, 16.99], [2.64, 5.97, 18.03], [0.8, 7.41, 18.01], [1.0, 10.18, 19.29], [1.8, 7.8, 19.89], [5.83, 0.94, 7.09], [4.16, 2.42, 7.51], [4.16, 5.02, 8.17], [5.82, 3.46, 8.65], [4.16, 1.61, 9.66], [5.82, 0.02, 10.22], [5.82, 2.6, 10.88], [4.16, 4.19, 11.48], [5.82, 0.91, 12.39], [4.16, 2.51, 12.98], [4.16, 5.07, 13.66], [5.82, 3.47, 14.25], [4.16, 1.66, 15.16], [5.73, 0.04, 15.86], [5.8, 2.54, 16.44], [4.19, 4.1, 17.15], [5.72, 1.0, 18.18], [4.01, 2.57, 18.83], [4.51, 4.97, 19.45], [6.1, 3.02, 19.84], [5.83, 6.04, 7.09], [4.16, 7.53, 7.51], [4.16, 10.13, 8.17], [5.82, 8.57, 8.65], [4.16, 6.72, 9.66], [5.82, 5.13, 10.22], [5.82, 7.71, 10.88], [4.16, 9.3, 11.48], [5.82, 6.02, 12.39], [4.16, 7.62, 12.98], [4.16, 10.18, 13.66], [5.82, 8.58, 14.25], [4.18, 6.76, 15.12], [5.76, 5.13, 15.74], [5.76, 7.74, 16.44], [4.15, 9.28, 17.27], [5.71, 6.01, 17.87], [4.05, 7.58, 18.82], [4.04, 10.15, 19.53], [5.86, 8.69, 20.18], [9.15, 0.94, 7.09], [7.49, 2.42, 7.51], [7.49, 5.02, 8.17], [9.15, 3.46, 8.65], [7.49, 1.61, 9.66], [9.15, 0.02, 10.22], [9.15, 2.6, 10.88], [7.49, 4.19, 11.48], [9.15, 0.91, 12.39], [7.49, 2.51, 12.98], [7.49, 5.07, 13.66], [9.15, 3.47, 14.25], [7.48, 1.62, 15.2], [9.13, 0.04, 15.8], [9.22, 2.54, 16.43], [7.48, 4.08, 16.93], [9.3, 0.87, 18.05], [7.72, 2.42, 18.48], [7.25, 4.89, 19.1], [9.23, 3.64, 19.79], [9.15, 6.04, 7.09], [7.49, 7.53, 7.51], [7.49, 10.13, 8.17], [9.15, 8.57, 8.65], [7.49, 6.72, 9.66], [9.15, 5.13, 10.22], [9.15, 7.71, 10.88], [7.49, 9.3, 11.48], [9.15, 6.02, 12.39], [7.49, 7.62, 12.98], [7.49, 10.18, 13.66], [9.15, 8.58, 14.25], [7.42, 6.75, 15.16], [9.11, 5.17, 15.72], [9.01, 7.75, 16.4], [7.4, 9.39, 17.1], [8.88, 6.03, 17.93], [7.21, 7.61, 18.52], [7.47, 10.21, 19.32], [9.2, 8.63, 19.01], [9.39, 8.58, 31.41], [0.4, 0.41, 30.17], [9.39, 8.58, 28.91], [8.39, 6.54, 27.61], [9.39, 8.58, 26.34], [0.41, 0.41, 25.04], [9.39, 8.59, 23.75], [0.39, 0.38, 22.43], [9.35, 8.47, 21.28], [0.4, 5.52, 31.41], [1.4, 7.56, 30.17], [0.4, 5.52, 28.91], [9.39, 3.47, 27.61], [0.4, 5.52, 26.34], [1.41, 7.56, 25.04], [0.43, 5.51, 23.74], [1.46, 7.55, 22.37], [0.39, 5.54, 21.17], [1.4, 2.45, 31.41], [2.4, 4.49, 30.17], [1.4, 2.45, 28.91], [0.4, 0.41, 27.61], [1.4, 2.45, 26.34], [2.4, 4.5, 25.05], [1.41, 2.44, 23.7], [2.37, 4.47, 22.44], [1.28, 2.28, 21.05], [6.4, 7.56, 31.41], [7.39, 9.6, 30.17], [6.39, 7.56, 28.91], [5.39, 5.52, 27.61], [6.39, 7.56, 26.34], [7.38, 9.6, 25.03], [6.38, 7.58, 23.63], [7.39, 9.66, 22.38], [7.01, 6.67, 20.62], [7.39, 4.49, 31.41], [8.39, 6.54, 30.17], [7.39, 4.49, 28.91], [6.39, 2.45, 27.61], [7.39, 4.5, 26.34], [8.38, 6.55, 25.07], [7.4, 4.5, 23.78], [8.44, 6.51, 22.56], [7.48, 4.49, 21.32], [8.39, 1.43, 31.41], [9.39, 3.47, 30.17], [8.39, 1.43, 28.91], [7.39, 9.6, 27.61], [8.39, 1.43, 26.34], [9.4, 3.46, 25.05], [8.37, 1.4, 23.69], [9.37, 3.41, 22.4], [8.32, 1.43, 21.05], [3.4, 6.54, 31.41], [4.4, 8.58, 30.17], [3.4, 6.54, 28.91], [2.4, 4.5, 27.61], [3.4, 6.54, 26.34], [4.41, 8.58, 25.02], [3.42, 6.55, 23.68], [4.38, 8.65, 22.39], [3.62, 6.59, 21.07], [4.4, 3.47, 31.41], [5.4, 5.52, 30.17], [4.4, 3.47, 28.91], [3.4, 1.43, 27.61], [4.4, 3.47, 26.34], [5.4, 5.54, 25.04], [4.39, 3.5, 23.74], [5.39, 5.51, 22.42], [4.27, 3.43, 21.25], [5.4, 0.41, 31.41], [6.39, 2.45, 30.17], [5.4, 0.41, 28.91], [4.4, 8.58, 27.61], [5.4, 0.41, 26.34], [6.39, 2.45, 25.05], [5.39, 0.4, 23.71], [6.37, 2.5, 22.41], [5.46, 0.59, 21.19], [2.4, 9.6, 31.41], [3.4, 1.43, 30.17], [2.4, 9.6, 28.91], [1.4, 7.56, 27.61], [2.4, 9.6, 26.34], [3.39, 1.43, 25.04], [2.4, 9.59, 23.7], [3.4, 1.44, 22.44], [2.32, 9.74, 21.17]], "largest_force_eV_per_A": 0.044}, "run_times": ["structure search with the learned potential PET-MAD and D3 (210 atoms): 400 s on 16 vCPUs (AMD EPYC).", "r²SCAN+rVV10 relaxation of a slab in our DFT code, 3 runs (90 to 210 atoms): 54 to 600 s each on 16 vCPUs (AMD EPYC, Intel Xeon).", "r²SCAN+rVV10 single point of a slab in our DFT code (210 atoms): 280 s on 60 vCPUs (AMD EPYC).", "r²SCAN+rVV10 single point of a slab in our DFT code, 2 runs (90 to 120 atoms): 135 to 333 s each on 16 vCPUs (Intel Xeon)."]}